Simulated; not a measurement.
{"formula": "Li6Br5Cl", "space_group": "C2/m", "property": "band gap", "method": {"name": "HSE06, without phonons or spin–orbit coupling, but for the values that name the coupling", "program": "dft"}, "notes": ["The change that spin–orbit coupling makes to the gap is from HSE06 made self-consistent with it.", "Coordinates of k are in the reciprocal axes of the conventional cell."], "values": {"band_gap_eV": 6.28, "gap_type": "indirect, but nearly direct", "valence_top_at": "zone-boundary point k = (0, 1, 0)", "conduction_bottom_at": "Γ", "least_direct_gap_eV": 6.3, "least_direct_gap_at": "Γ", "band_gap_with_spin_orbit_eV": 6.12, "gap_type_with_spin_orbit": "direct", "valence_top_with_spin_orbit_at": "Γ", "least_direct_gap_with_spin_orbit_eV": 6.12}, "structure": {"cell": {"a": 6.643, "b": 11.509, "c": 6.639, "beta": 109.46}, "sites": [["Li", "4i", 0.2597, 0, 0.7446], ["Li", "8j", 0.2427, 0.3391, 0.7456], ["Br", "2a", 0, 0, 0], ["Br", "4g", 0, 0.3342, 0], ["Br", "4h", 0, 0.167, 0.5], ["Cl", "2d", 0, 0.5, 0.5]], "relaxed_in": "r²SCAN", "starting_structure": "a calculated one from the Alexandria database"}, "ground_state": {"method": "r²SCAN", "program": "dft", "energy_above_hull_meV_per_atom": 11, "band_gap_eV": 5.93, "magnetic_order": "none"}, "notes_on_the_results": {"on_the_method": {"known_error": "In our tests on 19 halides to which it gave over 6 eV, HSE06 was 2 eV narrower than the measured gap on average."}}, "run_times": {"this_property": ["HSE06 single point with band energies (12 atoms, 3×3×3 k-mesh, bands at 6 k-points): 8 s on 16 vCPUs (Intel Xeon).", "r²SCAN+SOC single point with band energies (12 atoms, 3×3×3 k-mesh, with a search for the band edges over many further k-points): 7 s on 16 vCPUs (Intel Xeon).", "HSE06+SOC single point with band energies (12 atoms, 3×3×3 k-mesh, bands at 1 k-point): 62 s on 16 vCPUs (Intel Xeon).", "Together these used 21 vCPU-minutes."]}}